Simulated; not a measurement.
{"formula": "Ca2PuO6", "space_group": "Pnnm", "property": "electric field gradients and quadrupole couplings", "method": {"name": "r²SCAN", "program": "dft", "known_error": "In our tests on 74 crystals, none a known magnet or with a U, 83 quadrupole couplings lay typically 10% from the measured ones, but small ones can be far off, and in four salts with nearly degenerate d orbitals Fe's Mössbauer splittings were mostly 1.6 to 3 times too large."}, "notes": ["The gradients are for atoms at rest. Vzz is the tensor's principal value of largest size. A coupling is the size of eQVzz/h, for the isotope's tabulated quadrupole moment Q (Stone, IAEA, INDC(NDS)-0833, 2021). A site's number counts its element's sites in the structure's order.", "Spin–orbit coupling is left out, which can move the gradients at and beside Pu. In our tests it moved some heavy elements' by next to nothing, and Bi's in Bi₂Se₃ by over half.", "The gradients are those of the magnetic state, whose order, uneven filling of the orbitals or slight distortion can give a site a gradient or an asymmetry that the structure's symmetry forbids. Where it makes a site's atoms differ, the largest is given. An NQR line leaves out the hyperfine field of that order, which would split it.", "The remaining notes are on the crystal's structure and ground state.", "A partly filled 5f shell has several states in r²SCAN, and a calculation can end in one that is up to 0.1 eV per atom above the lowest, with another gap and another ranking of the magnetic orders.", "r²SCAN puts the filled 5f levels of plutonium too high and the empty ones too low, so the real gap may be much wider than r²SCAN's, as it was by 1.5 to 2 eV in our tests of three dioxides.", "The ground state's band edges weren't searched for again with spin–orbit coupling, so its gap with that may be too wide. The ground state's two gaps alone don't show whether spin–orbit coupling has inverted the bands.", "With spin–orbit coupling a gap in r²SCAN is usually too narrow, unless the bands are inverted, so it needn't be nearer the real one than the gap without.", "r²SCAN can choose the wrong magnetic order, or give one to a crystal that really has none."], "caution": "The crystal's structure or ground state is in some doubt; see the notes after the results.", "values": {"sites": {"Ca": {"Vzz_1e21_V_per_m2": 1.23, "asymmetry": 0.45, "isotope": "43Ca", "quadrupole_coupling_size_MHz": 1.21, "highest_NQR_line_MHz": 0.255}, "Pu": {"Vzz_1e21_V_per_m2": null}, "O1": {"Vzz_1e21_V_per_m2": 6.54, "asymmetry": 0.13, "Vzz_axis": "towards a neighbouring Pu", "isotope": "17O", "quadrupole_coupling_size_MHz": 4.05, "highest_NQR_line_MHz": 1.21}, "O2": {"Vzz_1e21_V_per_m2": 6.3, "asymmetry": 0.13, "Vzz_axis": "towards a neighbouring Pu", "isotope": "17O", "quadrupole_coupling_size_MHz": 3.9, "highest_NQR_line_MHz": 1.17}}}, "structure": {"cell": {"a": 5.543, "b": 5.785, "c": 9.101}, "sites": [["Ca", "4e", 0, 0, 0.2036], ["Pu", "2c", 0, 0.5, 0], ["O", "4g", 0.1738, 0.2112, 0], ["O", "8h", 0.1969, 0.6496, 0.1522]], "relaxed_in": "r²SCAN", "starting_structure": "a calculated one from the Alexandria database"}, "ground_state": {"method": "r²SCAN", "program": "dft", "energy_above_hull_meV_per_atom": 145, "magnetic_order": "antiferromagnetic", "kind_of_order_is_decided_in_this_method": false}, "notes_on_the_results": {"notes": ["In 10²¹ V/m², Vzz comes out as +61.0 (asymmetry 0.65) at Pu. That isn't given as a value, since the f shell may be partly filled, and this calculation can't be relied on for which of its orbitals are filled.", "By Löwdin's projections, O1's p orbital along the axis of Vzz holds 1.44 electrons, and the two across it 1.61 each on average; O2's p orbital along the axis of Vzz holds 1.46 electrons, and the two across it 1.63 each on average. These counts move charge from anions to cations, so they compare only between sites with like neighbours, and to about 0.03 electron. In our tests an imbalance of under 0.2 electron followed the gradient poorly.", "The remaining notes are on the crystal's structure and ground state.", "The ground state's moments on plutonium are the spins alone, without the orbital moments that spin–orbit coupling brings. The real moments on plutonium, and their order, may be quite different, or they may vanish.", "The magnetic order is undecided, since the lowest states are too close to rank with confidence.", "The gap depends on the order: in r²SCAN and on the same k-points, another state, with no net moment, has a gap that is 0.10 eV narrower."]}, "run_times": {"this_property": ["r²SCAN single point with electric field gradients (36 atoms, 64 k-points, spin-polarised): 27 s on 16 vCPUs (AMD EPYC).", "r²SCAN single point (36 atoms, 64 k-points, spin-polarised): 45 s on 16 vCPUs (AMD EPYC).", "Together these used 19 vCPU-minutes."]}}